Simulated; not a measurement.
{"formula": "Ba2Pd6SnSi", "space_group": "C2/m", "property": "optical response and colour of a metal", "method": {"name": "r²SCAN", "program": "dft", "known_error": "In our tests on 21 metals, its reflectance near 633 nm missed the measured one by 4 percentage points in the median, but by 19 to 28 in copper, TiN and AuAl₂, and in an earlier test by 38 in VN."}, "notes": ["The spectrum is that of independent particles, without local fields or spin–orbit coupling. The free electrons' damping isn't calculated, but taken as 0.1 eV. The transitions between bands are smeared by 0.1 eV, and their lifetimes, which would smooth peaks and dips, are left out.", "A reflectance is a flat surface's at normal incidence, and the colour is that of its mirror reflection in daylight. They and ε are means over polarisations. The film is free-standing and has that mean ε, and the sunlight is AM1.5G. The sphere is far smaller than the wavelength, and a value for a range is a mean over photon energy.", "The lowest plasmon is taken as the first energy at which ε₁ rises through zero with an ε₂ under 2, or under 5 if that zero is sharp. The strongest peak of energy loss can lie far higher. Over 8 eV ε₁ often grazes zero, so the plasmon can be many eV wide, and another zero could have counted. Its energy hasn't been tested against measurement."], "values": {"unscreened_plasma_energy_of_free_electrons_eV": 3.3, "least_unscreened_plasma_energy_over_polarisations_eV": 3.17, "polarisation_of_plasmon_and_onset": "none, as they are those of the mean ε", "lowest_plasmon_eV": 10.36, "interband_onset_eV": null, "reflectance_percent": {"450 nm": 51, "550 nm": 51, "633 nm": 51, "650 nm": 51}, "permittivity_at_633_nm": {"ε1": 1.5, "ε2": 18}, "interband_ε2": {"0.5 eV": 34, "0.75 eV": 22, "1 eV": 18, "1.25 eV": 17, "1.5 eV": 16, "2 eV": 18, "3 eV": 9.0, "5 eV": 4.4}, "colour_CIELAB": {"L*": 77, "a*": -1, "b*": 0, "C*": 1}, "sunlight_absorbed_by_an_opaque_piece_percent": 48, "daylight_through_a_10_nm_film_percent": 27, "width_of_hyperbolic_range_eV": 0.0, "absorption_of_a_small_sphere_in_water_um2_per_um3": {"400 to 700 nm": 20, "700 to 1350 nm": 7.2}, "mean_interband_ε2_from_800_to_2500_nm": 20}, "structure": {"cell": {"a": 12.016, "b": 5.835, "c": 8.118, "beta": 127.51}, "sites": [["Ba", "4i", 0.2515, 0, 0.8037], ["Pd", "4i", 0.2553, 0, 0.3668], ["Pd", "8j", 0.0369, 0.2502, 0.3045], ["Sn", "2a", 0, 0, 0], ["Si", "2d", 0, 0.5, 0.5]], "relaxed_in": "r²SCAN", "starting_structure": "a calculated one from the Alexandria database"}, "ground_state": {"method": "r²SCAN", "program": "dft", "energy_above_hull_meV_per_atom": 29, "magnetic_order": "none"}, "notes_on_the_results": {"notes": ["The free electrons' plasma energy is 3.30 eV (3.4 nearly perpendicular to the bc plane, 3.3 along b and 3.2 at 7° from c). The mean ε₁ first rises through zero at 1.04 eV, but with an ε₂ of 19 that is too damped to count as a plasmon. The lowest zero that is sharp, or has little loss, is the plasmon at 10.36 eV.", "The mean ε₂ of the transitions between bands is already over 1 at 0.3 eV, the lowest energy that is looked at, so no onset is given. A clear window, in which it stays under 1 just above the plasmon, is looked for only where the plasmon lies under 5 eV.", "At 633 nm, by axis, ε is −1.5 + 18i at 11° from c, 1.8 + 16i along b and 4.3 + 20i at 48° from a. Depending on the polarisation, the reflectance runs from 48 to 53%, a contrast of 5 points.", "The absorption of a small sphere of it in water has no strong, clear peak between 0.5 and 5 eV, but rises to 76 μm² per μm³ by 5 eV. The sphere's plasmon needs ε₁ near −3.5 and a small ε₂.", "From 4.88 eV to 6.19 eV, ε₁ is negative for one polarisation and positive for another, and that is the widest of several such stretches. But to count as hyperbolic it has to be larger in size than ε₂ in both, and no such range is 0.05 eV wide. Within that stretch it comes nearest at 5.56 eV, where ε is −0.56 + 4.2i at 4° from c and 0.51 + 4.0i nearly perpendicular to the bc plane."]}, "run_times": {"this_property": ["r²SCAN single point with independent-particle optics (10 atoms, 288 k-points, 144-point k-mesh for the optics, 178 bands, k·p interpolation between the k-points): 53 s on 16 vCPUs (AMD EPYC)."]}}